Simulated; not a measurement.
{"formula": "Cu2InAlSe4", "space_group": "I-42m", "property": "point defect", "of": {"defect": "Al vacancy"}, "method": {"name": "r²SCAN supercell at one k-point, searched from several starting structures in PBEsol, corrected for its size, and set against HSE06's band edges", "program": "VASP 6.6.1, with our DFT code for the band edges and the permittivity, and pydefect 0.10.1 for the correction"}, "notes": ["Charges from +1 to −3 were calculated, in a supercell of 48 atoms whose images lie 10.6 Å apart. There, at one mean-value k-point, away from Γ, VASP relaxed 26 defect structures with PBEsol, and then, with r²SCAN, the best at each charge that the defect held. A relaxation stops, often at its first step in the second functional, once it is predicted to gain under 4 meV more in the first or 8 meV in the second, and that gain is counted. One that runs out of steps may have up to 50 meV left. The size correction (after Kumagai and Oba) uses a static permittivity of 9.9 to 10.8 by axis, from our DFT code's perturbation theory with r²SCAN. That functional gives this crystal a direct gap of only 0.43 eV, so the permittivity is a rough one, from a coarse k-mesh that avoids the points of high symmetry.", "At a charge of −1 or above, the vacancy's holes can bond the anions around it in many ways. So further starting structures brought those anions together, or moved one towards the empty site. The most promising new structures, if any, were also relaxed in r²SCAN, and count where it finds them clearly lower. A still lower one isn't ruled out.", "The remaining notes are on the crystal's structure and ground state.", "r²SCAN puts Cu's and Ag's filled d levels too high, so such a compound's gap is typically 0.6 to 1.1 eV too narrow, and can close."], "caution": "Some of these results are doubtful; see the notes after them.", "values": {"host_band_gap_eV": 1.18, "stable_charges": [0, -2, -3], "further_charges_may_be_stable": true, "transition_levels": [{"charges": "0/-2", "above_valence_band_eV": null, "below_conduction_band_eV": null}, {"charges": "-2/-3", "above_valence_band_eV": null, "below_conduction_band_eV": null}], "formation_energy_with_fermi_level_at_valence_band_top_eV": {"0": null, "-2": null, "-3": 3.98}, "formation_energy_with_fermi_level_in_mid_gap_eV": null, "growth_for_these_energies": {"favours_the_defect": "most", "chemical_potentials_from_elements_at_0_K_eV": {"Al": -2.56}, "in_equilibrium_with": ["the phases into which the crystal would decompose, in its place", "elemental Se", "solid CuAlSe₂ from the Materials Project", "solid CuInSe₂ from the Materials Project", "solid Cu₂InSe₃ from OQMD"]}, "opposite_growth": {"chemical_potentials_from_elements_at_0_K_eV": {"Al": -1.27}, "in_equilibrium_with": ["the phases into which the crystal would decompose, in its place", "elemental Cu", "solid CuAlSe₂ from the Materials Project", "solid CuInSe₂ from the Materials Project", "solid InSe from the Materials Project"], "adds_to_formation_energy_eV": 1.29}, "unpaired_electrons": {"0": 3, "-2": 1, "-3": 0}}, "structure": {"cell": {"a": 5.694, "c": 11.354}, "sites": [["Cu", "4d", 0, 0.5, 0.25], ["In", "2a", 0, 0, 0], ["Al", "2b", 0, 0, 0.5], ["Se", "8i", 0.2341, 0.2341, 0.3673]], "relaxed_in": "r²SCAN", "starting_structure": "a calculated one from the Alexandria database"}, "ground_state": {"method": "r²SCAN", "program": "our DFT code", "energy_above_hull_meV_per_atom": 5, "magnetic_order": "none"}, "notes_on_the_results": {"notes": ["Aligned by the mean electrostatic potential, HSE06's valence-band top lies 0.65 eV below r²SCAN's, and its conduction-band bottom 0.10 eV above r²SCAN's, whose gap is 0.44 eV with the supercell's settings. Unless it is said below, a deep level stays put while those edges move, so its depth changes by that edge's shift.", "At a charge of 0 and −2 the hole has a wide orbital made of the band's own states, so that hole's energy is counted from the valence-band top, and moves with it from r²SCAN to HSE06. It isn't clear whether one of its orbitals shifts with a band edge from r²SCAN to HSE06, which leaves its acceptor level, its formation energy and its level (−2/−3) unsettled.", "At a charge of −3, its 4 nearest Se (at first 2.41 Å away) move about 0.1 Å inwards. At a charge of −2, with one unpaired electron, its 4 nearest Se (at first 2.41 Å away) move about 0.1 Å inwards. At a charge of 0, with three unpaired electrons, its 4 nearest Se (at first 2.41 Å away) move about 0.1 Å inwards.", "These energies put the crystal 5 meV per atom above its competing phases of other formulas, which is within the functional's error, so it is taken as level with them, which narrows the chemical potentials' range or fixes them.", "The following capture's numbers are only for information, and aren't settled, since the energy of one of its two charges isn't. At a charge of −1 the defect can capture an electron from the conduction-band bottom, which frees 0.75 eV. The atoms then move, by 0.9 amu^½ Å in mass-weighted distance, and give 0.07 eV to phonons, so the emission peaks at 0.69 eV. Of that relaxation, 0.05 eV is the correction for the cell's size, mostly for the ions' polarisation beyond it. The motion and its forces are only those within the cell. They relax too little within the cell for the phonons' energy to be told from noise, but by a classical estimate the band is 0.14 eV wide at half its height at 300 K. As it came, that energy is 20 meV, for a Huang–Rhys factor of 3.3, which is only for information. The two states' parabolas cross 1.8 eV up, which is the classical barrier to capture without light. Any error in HSE06's gap passes into these energies. This capture is at the level (−1/−2), 0.43 eV above the valence-band top and 0.75 eV below the conduction-band bottom. That isn't among the levels above, since the state at a charge of −1 misses being stable by 0.07 eV where it comes nearest. In that state, its 4 nearest Se (at first 2.41 Å away) move about 0.1 Å inwards.", "These numbers aren't settled, and are only for information. With the Fermi level at the valence-band top, the formation energy came out at 2.12 eV at a charge of 0, 2.69 eV at −1 and 3.12 eV at −2. Counted from the valence-band top, the runs put the level (0/−2) at 0.50 eV and the level (−2/−3) at 0.86 eV. In mid-gap the formation energy came out at 1.94 eV.", "With the Fermi level at the valence-band top, the formation energy is 2.93 eV at a charge of +1. By these runs that charge is never stable, and in a larger cell the defect may not keep it.", "The size correction reaches 2.1 eV, so the energy at a charge of −3 is less sure. Each charge's spin was chosen at a k-point that splits degenerate levels, and in PBEsol unless another came close there, so a higher one may be the true one.", "Another form of this crystal is 1 meV per atom lower, so this one may be unstable to a distortion that this supercell can't hold."], "on_the_method": {"known_error": "This sort of defect wasn't checked systematically, but donors' levels deeper than 0.1 eV were 0.4 eV from measured ones on average, and anion vacancies' 0.6 eV; formation energies were 0.5 eV off for Schottky and Frenkel pairs, nearly all in halides, and a like calculation of neutral oxygen vacancies was 0.8 eV off."}}, "run_times": {"this_property": ["Our DFT code, r²SCAN single point (8 atoms, 75 k-points): 9 s on 4 vCPUs (Intel Xeon).", "Our DFT code, HSE06 single point with band energies (8 atoms, 75 k-points, bands at 1 k-point): 45 s on 16 vCPUs (Intel Xeon).", "Our DFT code, r²SCAN single point with band energies (8 atoms, 5×5×5 k-mesh, bands at 4 k-points): 9 s on 4 vCPUs (Intel Xeon).", "Our DFT code, r²SCAN DFPT permittivity and Born charges with their ground state (8 atoms, 75 k-points): 17 min on 4 vCPUs (Intel Xeon).", "Our DFT code, r²SCAN DFPT Γ-point phonons with their ground state (8 atoms, 75 k-points): 16 min on 16 vCPUs (Intel Xeon).", "pydefect, finite-size charge corrections, 30 runs: 2 to 4 s each on 4 vCPUs, summing to 76 s.", "Its runs, timed or not, include those on the perfect crystal, and any on an element, but not those behind its hull of competing phases."]}}